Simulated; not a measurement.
{"formula": "CoSb3", "space_group": "Im-3", "property": "the paramagnet's gap, local moments and mass enhancement, from its d electrons' repulsion", "method": {"name": "DFT+DMFT, starting from the crystal as relaxed in r²SCAN", "program": "w2dynamics 1.1.5; Quantum ESPRESSO 7.5; TRIQS 4.0.2", "settings": {"double_counting": "fixed", "kelvin": 600, "anion_u": true}, "run_in": "r²SCAN+DMFT at 600 K with a fixed double counting", "by_quantity": ["band gap: r²SCAN+DMFT at 600 K with a fixed double counting, paramagnetic"], "in_general": "Dynamical mean-field theory solves open d shells' density–density repulsion by quantum Monte Carlo, without magnetic order, spin–orbit coupling or correlations between atoms. It starts from DFT, with a fixed U lowering anions' p levels. U is from linear response (±0.5 eV), and J 70% of the atom's. Gaps are mostly within 1 eV of measurement (Fe₂O₃'s is nearly doubled), γ within about threefold. Some Mott insulators stay metallic. Its bands are r²SCAN's, or PBEsol's if that loop fails, lets a d count run away or loses a high spin. In our tests its gaps on r²SCAN's and PBEsol's bands differed by up to about 0.8 eV, either way. On r²SCAN's its γ was lower in 9 of 10 metals, typically by 15%, and so further below measurement in 8. On r²SCAN's bands over a third of the high-spin oxides of Mn, Fe and Co didn't settle, and so got no values. On PBEsol's, the fluoride MnF₂'s gap is 2 to 4 eV too narrow. Quantum ESPRESSO gives the bands and U. TRIQS gives the orbitals and lattice sums, and w2dynamics the Monte Carlo, which TRIQS repeats. Our own scripts run the loop, fit the self-energy, and derive gaps, masses and γ.", "caveats": ["A broad band may give none, though it holds many states. The gap is found from a self-energy that is continued from imaginary frequencies, so gaps that differ by under about 0.4 eV may differ only by noise.", "Hund's coupling, the double counting and the use of a U on anions were chosen here to suit measured gaps, masses and heat capacities, perhaps including this crystal's."]}, "notes": ["DFT+DMFT of the paramagnet at 600 K, by w2dynamics and TRIQS on Quantum ESPRESSO's r²SCAN bands without spin (with a GGA's pseudopotentials). The p levels are lowered by a fixed U, from linear response in other compounds: 2 eV on Sb. The d shells have U from linear response in PBEsol and J at 70% of the free atom's: 7.6 and 0.88 eV for Co. The double counting is fixed at the bands' own d counts, which holds the shells near those, in place of the density's feedback."], "values": {"paramagnet's_state_by_DMFT_(insulator_semimetal_bad_metal_damped_metal_or_Fermi_liquid)": "insulator", "paramagnet's_gap_by_DMFT_in_eV": 0.3, "magnetic_ions'_share_of_the_states_at_the_poorer_edge_of_the_gap_by_DMFT_taken_as_0_if_there_is_no_gap_or_a_wide_band_sets_it_in_%": 0, "mass_enhancement_by_DMFT": null, "electronic_heat_capacity_coefficient_γ_by_DMFT_per_formula_unit_in_mJ/(mol_K²)": null, "paramagnet's_largest_lasting_local_moment_along_one_axis_by_DMFT_in_μB": 0, "largest_instantaneous_local_moment_along_one_axis_by_DMFT_in_μB": 1.3}, "structure": {"cell": {"a": 9.056}, "sites": [["Co", "8c", 0.25, 0.25, 0.25], ["Sb", "24g", 0, 0.1586, 0.334]], "relaxed_in": "r²SCAN", "starting_structure": "a measured one from the Crystallography Open Database"}, "notes_on_the_results": {"notes": ["The paramagnet is an insulator, with a gap of 0.3 eV, where the bands have a gap of 0.3 eV. A wide band with few states sets that gap. The main bodies of states begin 0.8 eV apart, and are 39% Co d on the filled side and 40% Co d on the empty one.", "Co's d shell holds 8.15 electrons with its share of the bonds (8.10 in the bands), and that number fluctuates by ±0.74. Electrons in each orbital, lowest level first: t₂g 1.86 × 2; t₂g 1.85; eg 1.29 × 2.", "Co's moment is 1.30 μB at any instant, as a root mean square along one axis, and 0.00 μB of that lasts rather than being screened. Its d states peak at about −1.4 and +0.7 eV from the middle of the gap. Peaks that lie over 1 eV away are rough, and may merge. A broad band may give none, though it holds many states. The gap is found from a self-energy that is continued from imaginary frequencies, so gaps that differ by under about 0.4 eV may differ only by noise."]}, "run_times": {"this_calculation": ["Quantum ESPRESSO, DFPT@PBEsol linear-response Hubbard U with its ground state (16 atoms, 1 perturbed atom, coarse k- and q-meshes): 2.7 min on 16 vCPUs (Intel Xeon)."]}}